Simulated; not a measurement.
{"fragment": "SiI2", "formula": "SiI2", "face": "CoSi(100)", "about": "Part of a network of reactions for the thermal atomic layer deposition of CoSi on itself. The slab was cut from the crystal at rev-vdW-DF2's lattice (a = 4.419 Å), and is 7.5 Å thick, with its lowest 50% of atoms held and Co and Si outermost. In rev-vdW-DF2 it had the lowest surface energy, by only 1 to 3%, of 29 endings of 6 low-index faces that aren't polar, each in its smallest cell, at chemical potentials midway between those of the film's equilibria with its two neighbouring solids. In rev-vdW-DF2's tests of this slab with Cl, CO and an adatom, a finer k-mesh than the energies' moved an energy of adsorption by up to 0.008 eV (0.5%), a wider cell (where the site was the same) by 0.005 eV (0.3%), and more held layers by 0.01 eV (0.7%), where the percentages are of those energies' mean size. The clean slab has no moment in rev-vdW-DF2, but r²SCAN+rVV10 has a magnetic state that is 20 meV an atom lower, which isn't used.", "method": "Plane-wave PAW DFT. rev-vdW-DF2 made the structures and vibrations, from starts that learned potentials proposed, and r²SCAN+rVV10, optB88-vdW and RPBE are single points on those structures. optB88-vdW is close kin to rev-vdW-DF2, so their agreement shows little, and RPBE has no dispersion, so it binds large fragments too weakly. A star marks what is adsorbed. Each fragment is alone in its cell on a clean face, where a film that grows is crowded and rough. Energies are electronic, with no zero-point energy unless they say so. The slab is Co48Si48, with its lowest 48 atoms held, in a cell of 1.17 nm² by 22.5 Å, with a dipole correction. Its k-mesh is 2×2 shifted for structures and 3×3 for energies, which are extrapolated from a Gaussian smearing of 0.2 eV. Each energy had a search for lower electronic states. rev-vdW-DF2's also tested for a magnet, and the other methods have spin only where it found one. Free molecules and solids were relaxed in rev-vdW-DF2 too, in cells and meshes of their own, and each method has one cutoff for them and the slab. Atoms count as bonded within 1.22 times the sum of their covalent radii plus 0.1 Å, and hollows of different stacking aren't told apart. Wavenumbers are with the slab held still, so by the reduced mass the stretch of a bond to one of its atoms is too low, by up to about half where that atom is much the lighter.", "search": "The learned potential PET-MAD relaxed 112 starts, which were made by docking it at random sites. It then tried 64 changes to the lowest. Another learned potential relaxed 144 more starts. DFT relaxed 3 of the proposed structures.", "known_errors": ["Against 9 binding energies of H, O and small molecules on Ru, Rh and Ir, derived from measurements, the mean absolute error was 0.33 eV (29% of the mean size) in rev-vdW-DF2, 0.49 (43%) in r²SCAN+rVV10, 0.33 (29%) in optB88-vdW and 0.29 (25%) in RPBE. In rev-vdW-DF2, all of them were too strong. RPBE's error is mostly that of NH₃ and two alkanes, which it binds too weakly or not at all. In rev-vdW-DF2, 7 differences between them of over 0.2 eV (0.61 on average) were 25% off, and 100% had the right sign. So rev-vdW-DF2 missed our pass mark (0.2 eV and 25%, with differences under 50% off and 85% right in sign). Trends between faces are barely tested. No measured case had a halogen, a precursor or a large ligand, or was on Mo or a compound.", "A random 75 early fragments were searched again, about three times as hard and from another seed. In rev-vdW-DF2 that found a state over 0.1 eV lower (3% of a mean formation energy) in 6 of them, by at most 0.8 eV. The larger ones among them had had about 50 to 65 starts on PET-MAD, where later ones have 112."], "first_starts_that_became_something_else_on_PET-MAD": {"SiI* + I*": 41, "2 I* + Si*": 9}, "adsorption_energy_eV": {"reaction": "SiI2(g) → SiI2*", "rev-vdW-DF2": -3.59, "r²SCAN+rVV10": -4.02, "optB88-vdW": -3.42, "RPBE": -2.39, "range": "1.63 eV, 49% of their mean size (0.60 eV without RPBE)", "signs": "agree"}, "formation_energy_eV": {"reaction": "2 HI(g) + SiH4(g) → SiI2* + 3 H2(g)", "rev-vdW-DF2": -3.68, "r²SCAN+rVV10": -3.83, "optB88-vdW": -3.55, "RPBE": -2.42, "range": "1.41 eV, 42% of their mean size (0.28 eV without RPBE)", "signs": "agree"}, "desorption": {"about": "Whole, by detailed balance with an ideal gas, assuming that every collision sticks with no barrier, on 15 sites a nm². It may react sooner. The adsorbate's atoms vibrate harmonically on a rigid slab, with imaginary modes and those under 50 cm⁻¹ raised to that, which understates the entropy of what is loosely bound.", "°C": [200, 300, 400], "rev-vdW-DF2_zero_point_change_on_adsorbing_eV": 0.03, "free_energy_of_adsorption_at_10_Pa_eV": {"rev-vdW-DF2": [-2.22, -1.95, -1.68], "r²SCAN+rVV10": [-2.65, -2.38, -2.11], "optB88-vdW": [-2.06, -1.79, -1.52], "RPBE": [-1.03, -0.76, -0.49]}, "log10_rate_constant_per_s": {"rev-vdW-DF2": [-20.0, -13.5, -9.0], "r²SCAN+rVV10": [-24.5, -17.3, -12.2], "optB88-vdW": [-18.2, -12.1, -7.8], "RPBE": [-7.3, -3.0, -0.1], "range": [17.2, 14.3, 12.1], "range_without_RPBE": [6.3, 5.2, 4.4]}}, "in_rev-vdW-DF2": {"bonded": "I to 1 Co; Si to 2 Co and 2 Si; I to 1 Co and 1 Si", "bonds_to_the_slab_Å": {"I1–Co(s)": [2.62], "Si2–Co(s)": [2.25, 2.31], "Si2–Si(s)": [2.59, 2.88], "I3–Co(s)": [2.6], "I3–Si(s)": [3.0]}, "own_bonds_Å": {"I1–Si2": 2.74, "Si2–I3": 2.91}, "bader_charge_e": -0.07, "bader_charges_e": {"I1": -0.28, "Si2": 0.48, "I3": -0.27}, "work_function_eV": {"clean": 4.79, "with_it": 4.83}, "d_band_centre_of_the_bonded_atoms_when_clean_eV": -1.12, "largest_move_of_a_slab_atom_Å": 0.15, "wavenumbers_cm-1": "37 40 58 61 97 105 194 209 311", "poses_and_their_eV_above_it_on_the_structures_mesh": [["I to 1 Co; Si to 2 Co and 2 Si; I to 1 Co and 1 Si", 0.0], ["I to 1 Co and 1 Si; Si to 2 Co and 2 Si; I to 1 Co", 0.05]], "structure_Å": "I1 0.00 0.00 2.57; Si2 -1.30 2.08 1.35; I3 -0.13 4.50 2.46; Co(s) -0.06 -0.76 0.06; Co(s) -0.60 1.77 -0.82; Si(s) -1.67 4.00 -0.76; Si(s) -2.23 0.13 -0.07; Co(s) -3.08 2.32 -0.01; Si(s) 1.03 3.29 -0.02; Co(s) -0.06 5.41 0.02"}, "doubts": ["Some of these results are doubtful; see the notes after them."], "notes_on_the_results": {"doubts": ["In DFT 1 of its 3 starts didn't stay whole, and the lowest of those became SiI* + I*, so this minimum may be a high and short-lived one, whose energy is no guide to how strongly the face binds it."]}, "run_times": ["a search for a fragment's poses with the learned potential PET-MAD (99 atoms): 740 s on 16 vCPUs (AMD EPYC).", "relaxations with a learned potential, and not DFT (99 atoms): 25 s on one shared H100.", "rev-vdW-DF2 relaxation of a slab, 4 runs (96 to 99 atoms): 26 to 295 s each on 16 vCPUs (AMD EPYC).", "rev-vdW-DF2 single point on a slab, with a search for lower electronic states, 3 runs (96 to 99 atoms): 20 to 618 s each on 16 vCPUs (AMD EPYC).", "r²SCAN+rVV10 single point on a slab, with a search for lower electronic states, 2 runs (96 to 99 atoms): 140 to 195 s each on 16 vCPUs (AMD EPYC).", "optB88-vdW single point on a slab, with a search for lower electronic states, 2 runs (96 to 99 atoms): 38 to 46 s each on 16 vCPUs (AMD EPYC).", "RPBE single point on a slab, with a search for lower electronic states, 2 runs (96 to 99 atoms): 33 to 38 s each on 16 vCPUs (AMD EPYC).", "rev-vdW-DF2 force constants of an adsorbate by finite differences in the DFT code (99 atoms): 402 s on 16 vCPUs (AMD EPYC)."]}